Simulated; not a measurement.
{"formula": "Cs3MgCd2Cl9", "space_group": "P-3m1", "property": "refractive index and optical absorption", "method": {"name": "r²SCAN+rVV10 by independent particles, moved to HSE06's gap, without excitons, local fields, phonons or spin–orbit coupling", "program": "dft", "known_error": "In our tests on 54 crystals with direct gaps over 1.2 eV, it missed the refractive index measured below the gap by 3% on average, while Abbe numbers were about a quarter too high, and absorption near the edge was often only half the measured."}, "notes": ["The onsets share the error of HSE06's gap. In our tests on 31 oxides and halides of Zn, Cd, Ga, In, Ge, Sn or Sb, HSE06's gap was nearly always narrower than the measured one, by 0.55 eV on average.", "The remaining notes are on the crystal's structure and ground state.", "The gap of a halide in r²SCAN+rVV10 is typically 25 to 35% too narrow, by our tests."], "structure": {"cell": {"a": 7.292, "c": 8.935}, "sites": [["Cs", "1a", 0, 0, 0], ["Cs", "2d", "1/3", "2/3", 0.3319], ["Mg", "1b", 0, 0, 0.5], ["Cd", "2d", "1/3", "2/3", 0.8269], ["Cl", "3e", 0.5, 0, 0], ["Cl", "6i", 0.1625, 0.8375, 0.6614]], "relaxed_in": "r²SCAN+rVV10", "starting_structure": "a calculated one from the Alexandria database"}, "values": {"refractive_index_at_long_wavelengths": 1.77, "electronic_permittivity": 3.13, "refractive_index_at_589_nm": 1.8, "birefringence_at_long_wavelengths": 0.0, "birefringence_at_589_nm": 0.001, "abbe_number": 37, "onset_of_direct_absorption_at_1_per_μm_eV": 4.3, "onset_above_band_gap_eV": 0.3, "onset_of_direct_absorption_at_10_per_μm_eV": 6.53, "direct_absorption_at_589_nm_per_μm": 0, "efficiency_of_an_ideal_solar_cell_0.5_μm_thick_by_direct_absorption_percent": 0.0}, "ground_state": {"method": "r²SCAN+rVV10", "program": "dft", "energy_above_hull_meV_per_atom": 4, "magnetic_order": "none"}, "notes_on_the_results": {"notes": ["Every transition is moved up by 0.72 eV, which makes the least direct gap 4.05 eV, as in HSE06. The band gap in HSE06 is 4.00 eV, and without phonons nothing is absorbed between the two.", "The transition across r²SCAN+rVV10's least direct gap, at Γ, is weak: its Kane energy 2|p|²/m is 0.11 eV, as a mean over polarisations (0.16 across c and 0.00 along c). That is summed over the 2 transitions within about 0.03 eV of the lowest. The first transition at that point whose mean Kane energy is 1 eV or more lies 0.23 eV higher.", "The polarisations' onsets lie close together: their spread, from where one reaches 1 per μm to where all do, is 0.01 eV.", "Up to 11 eV, the mean ε₂, smoothed by 0.1 eV, has peaks of 1.6 at 6.9 eV, 4.0 at 9.3 eV and 4.4 at 10.4 eV."]}, "run_times": {"this_property": ["HSE06 single point with band energies (15 atoms, 18 k-points, bands at 2 k-points): 30 s on 16 vCPUs (Intel Xeon).", "r²SCAN+rVV10 single point with independent-particle optics (15 atoms, 4×4×4 k-mesh, 144 bands, k·p interpolation between the k-points): 50 s on 4 vCPUs (Intel Xeon).", "r²SCAN+rVV10 single point with independent-particle optics (15 atoms, 4×4×4 k-mesh, 1 k-point for the optics, 32 empty bands): 55 s on 4 vCPUs (Intel Xeon).", "Together these used 15 vCPU-minutes."]}}